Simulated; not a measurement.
{"formula": "Sc2Al3", "space_group": "Fdd2", "property": "optical response and colour of a metal", "method": {"name": "r²SCAN", "program": "dft", "known_error": "In our tests on 21 metals, its reflectance near 633 nm missed the measured one by 4 percentage points in the median, but by 19 to 28 in copper, TiN and AuAl₂, and in an earlier test by 38 in VN."}, "notes": ["The spectrum is that of independent particles, without local fields or spin–orbit coupling. The free electrons' damping isn't calculated, but taken as 0.1 eV. The transitions between bands are smeared by 0.1 eV, and their lifetimes, which would smooth peaks and dips, are left out.", "A reflectance is a flat surface's at normal incidence, and the colour is that of its mirror reflection in daylight. They and ε are means over polarisations. The film is free-standing and has that mean ε, and the sunlight is AM1.5G. The sphere is far smaller than the wavelength, and a value for a range is a mean over photon energy.", "The lowest plasmon is taken as the first energy at which ε₁ rises through zero with an ε₂ under 2, or under 5 if that zero is sharp. The strongest peak of energy loss can lie far higher. Over 8 eV ε₁ often grazes zero, so the plasmon can be many eV wide, and another zero could have counted. Its energy hasn't been tested against measurement."], "structure": {"cell": {"a": 9.69, "b": 14.088, "c": 5.626}, "sites": [["Sc", "16b", 0.0688, 0.1968, 0], ["Al", "8a", 0, 0, 0.1468], ["Al", "16b", 0.0678, 0.1159, 0.5071]], "relaxed_in": "r²SCAN", "starting_structure": "a calculated one, made by putting other elements into a structure from the Materials Project or the Crystallography Open Database and relaxing it with the learned potential PET-OMat"}, "values": {"unscreened_plasma_energy_of_free_electrons_eV": 3.18, "least_unscreened_plasma_energy_over_polarisations_eV": 2.64, "polarisation_of_plasmon_and_onset": "along a", "lowest_plasmon_eV": 14.58, "interband_onset_eV": null, "reflectance_percent": {"450 nm": 48, "550 nm": 50, "633 nm": 58, "650 nm": 59}, "permittivity_at_633_nm": {"ε1": -5.5, "ε2": 16}, "interband_ε2": {"0.5 eV": 70, "0.75 eV": 45, "1 eV": 40, "1.25 eV": 32, "1.5 eV": 27, "2 eV": 15, "3 eV": 12, "5 eV": 12}, "plasmonic_quality_−ε1/ε2_at_633_nm": 0.34, "colour_CIELAB": {"L*": 77, "a*": 3, "b*": 4, "C*": 5}, "sunlight_absorbed_by_an_opaque_piece_percent": 41, "daylight_through_a_10_nm_film_percent": 30, "width_of_hyperbolic_range_eV": 0.0, "absorption_of_a_small_sphere_in_water_um2_per_um3": {"400 to 700 nm": 18, "700 to 1350 nm": 5.0}, "mean_interband_ε2_from_800_to_2500_nm": 40}, "ground_state": {"method": "r²SCAN", "program": "dft", "energy_above_hull_meV_per_atom": 58, "magnetic_order": "none"}, "notes_on_the_results": {"notes": ["The free electrons' plasma energy is 3.18 eV (3.5 along a, 2.6 along b and 3.4 along c). The plasmon is given for light polarised along a, where the crystal conducts best. That polarisation's ε₁ first rises through zero at 2.29 eV, but with an ε₂ of 12 that is too damped to count as a plasmon. The lowest zero that is sharp, or has little loss, is the plasmon at 14.58 eV.", "Up to 8 eV, the mean ε₂ of the transitions between bands has a local peak of 13 at 4.8 eV. For light polarised along a, the ε₂ of the transitions between bands is already over 1 at 0.3 eV, the lowest energy that is looked at, so no onset is given. A clear window, in which it stays under 1 just above the plasmon, is looked for only where the plasmon lies under 5 eV.", "At 633 nm, depending on the polarisation, it reflects 58% along a, 61% along b and 56% along c, a contrast of 5 points.", "The absorption of a small sphere of it in water has no strong, clear peak between 0.5 and 5 eV, but rises to 45 μm² per μm³ by 5 eV. The sphere's plasmon needs ε₁ near −3.5 and a small ε₂.", "From 2.30 eV to 2.77 eV, ε₁ is negative for one polarisation and positive for another, and that is the widest of several such stretches. But to count as hyperbolic it has to be larger in size than ε₂ in both, and no such range is 0.05 eV wide. Within that stretch it comes nearest at 2.48 eV, where ε is 1.4 + 14i along a, −1.9 + 12i along b and −2.3 + 16i along c."]}, "run_times": {"this_property": ["r²SCAN single point with independent-particle optics (10 atoms, 300 k-points, 150-point k-mesh for the optics, 110 bands, k·p interpolation between the k-points): 74 s on 4 vCPUs (AMD EPYC)."]}}